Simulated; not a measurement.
{"formula": "BaYb2NiO5", "space_group": "Immm", "property": "orbital make-up of the electronic states", "method": {"name": "r²SCAN+U (U = 2.4 eV on Ni), with Löwdin's projections of the states", "program": "our DFT code", "known_error": "In our tests on eleven compounds of Cr to Ni, VASP's U, which acts on other orbitals than our DFT code's, gave the d states 1 to 9 points more of the valence edge, in one made the lowest empty state another band's, and moved the d states' centre up by up to 0.4 eV and the anion's p down by up to 0.6 in the five where those were compared, while another choice of orbitals often changes a share by 10 to 60% of itself."}, "notes": ["Our DFT code projects the states on free atoms' orbitals, made orthogonal by Löwdin's method, and our own script averages over energy, so counts and shares are approximate.", "A shell's centre is the mean energy of the middle 80% of its filled states, over all its element's atoms, and its marks are the means around their 10% and 90% points. Its count includes its share of the bonds, so a formally empty shell has one too.", "What a shell has below the lowest energy that is counted, as in the 2s bands of N, O and F, is left out, so its count can be short.", "Energies are from the valence-band top, and states are counted down to −12 eV, or −17 for Ba 5p. A shell may have gaps between its marks, so its centre is a mean and needn't be a level. Weight in a distant band can pull a mark far out, and the centre too.", "The U lowers the filled states of the shell that it acts on and raises the empty ones, so these figures depend on its size.", "The shares of the highest filled and the lowest empty state are means over any states that are degenerate with them. Those within 0.3 eV can differ, since a flatter band nearby can outweigh that state.", "The rest of the states lies in shells that aren't named, such as most elements' outer s, or in no orbital, as between the atoms. Most metals' empty p shells aren't projected on, so their neighbours' counts and shares take in part of that weight.", "The empty d shell of Ba is projected on for the shares, and not for the counts.", "The d shells of Ba and Yb are wide enough to take in part of the neighbours' states, so their weight in the filled states can be too high.", "These states are calculated without spin–orbit coupling, which would split Ba 5p and Yb 4f.", "The remaining notes are on the crystal's structure and ground state.", "A real form can lie above another if it is made at high pressure or temperature. DFT can also misrank two forms, as r²SCAN puts rutile above anatase, and hcp Co above bcc.", "r²SCAN binds trivalent Yb too weakly, by about 0.6 eV for each Yb atom beyond its usual error, and divalent YbCl₂ by 0.4, in our tests against measurement. It also puts Yb's filled 4f levels too high, which narrows the gap of a compound of divalent Yb or closes it.", "Beside the open 4f shell of trivalent Ce, Eu or Yb, the gap in r²SCAN+U usually opens at the 4f levels, and was 4 to 8 times too narrow in our tests on five oxides.", "r²SCAN+U can choose the wrong magnetic order, or give one to a crystal that really has none."], "caution": "The crystal's structure or ground state is in some doubt; see the notes after the results.", "structure": {"cell": {"a": 3.748, "b": 5.688, "c": 11.195}, "sites": [["Ba", "2a", 0, 0, 0], ["Yb", "4j", 0.5, 0, 0.2968], ["Ni", "2c", 0.5, 0.5, 0], ["O", "2d", 0.5, 0, 0.5], ["O", "8l", 0, 0.2394, 0.3496]], "relaxed_in": "r²SCAN+U (U = 2.4 eV on Ni)", "starting_structure": "a measured one from the Crystallography Open Database"}, "values": {"filled_shells": {"Ba 5p": {"electrons_per_atom": 5.8, "centre_eV": -11.83, "lower_mark_eV": -12.1, "upper_mark_eV": -10.7}, "Yb 5d": {"electrons_per_atom": 1.2, "centre_eV": -3.32, "lower_mark_eV": -5.8, "upper_mark_eV": -1.6}, "Yb 4f": {"electrons_per_atom": 13.1, "centre_eV": -1.81, "lower_mark_eV": -2.9, "upper_mark_eV": -0.8}, "Ni 3d": {"electrons_per_atom": 8.2, "centre_eV": -3.0, "lower_mark_eV": -5.3, "upper_mark_eV": -0.7}, "O 2p": {"electrons_per_atom": 5.1, "centre_eV": -2.64, "lower_mark_eV": -4.7, "upper_mark_eV": -0.9}}, "shares_within_0.3_eV_of_the_valence_band_top_percent": {"O 2p": 55, "Ni 3d": 27, "Yb 4f": 11, "Yb 5d": 1, "Ba 5d": 1, "the rest": 4}, "shares_within_0.3_eV_of_the_conduction_band_bottom_percent": {"Yb 4f": 89, "O 2p": 8, "Ni 3d": 1, "Yb 5d": 1, "the rest": 1}, "shares_of_the_highest_filled_state_percent": {"O 2p": 59, "Ni 3d": 26, "Yb 4f": 10, "Yb 5d": 1, "Ba 5d": 1, "the rest": 4}, "shares_of_the_lowest_empty_state_percent": {"Yb 4f": 94, "O 2p": 3, "Yb 5d": 1, "the rest": 1}}, "ground_state": {"method": "r²SCAN+U", "program": "our DFT code", "energy_above_hull_meV_per_atom": 21, "magnetic_order": "antiferromagnetic"}, "notes_on_the_results": {"notes": ["The highest energy at which Ba 5p holds most of the states is −11.36 eV, and the next band begins 4.70 eV above that.", "The remaining notes are on the crystal's structure and ground state.", "Another structure of this formula, a measured one (COD 1006038) in space group Pnma, lies 21 meV per atom below the crystal.", "The electrons with a U may settle in several states, and this is the lowest that a search found in this cell."]}, "run_times": {"this_property": ["Our DFT code, r²SCAN+U single point with density of states, 2 runs (18 atoms, 180 k-points, 900-point k-mesh for the density of states, spin-polarised): 5.7 to 6.6 min each on 32 vCPUs (AMD EPYC).", "Of these, the runs added for the analysis of the shells (methods run: r²SCAN+U) used 3.5 vCPU-hours.", "Of these, the runs added for the analysis of the band edges (methods run: r²SCAN+U) used 3.0 vCPU-hours.", "A calculation may also rest on runs that weren't added for it."]}}